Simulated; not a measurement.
{"material": "amorphous Ge₁₃Sb₇Se₈₀", "nominal_atomic_percent": {"Ge": 13.0, "Sb": 7.0, "Se": 80.0}, "how_its_cells_were_made": "A learned potential (a NEP) cooled 6 melts of about 100 atoms (starting temperature 1200 K) at 0.7 K/ps, under 0.3 GPa, and another, PET-MAD, annealed them. VASP, in r²SCAN+rVV10 without spin, then relaxed each glass's atoms and volume at 0 K. The melts were cooled under a load, which was chosen to bring six trial glasses near their measured densities. So fast a quench leaves more disorder than a real glass has, and the composition may really crystallise or unmix.", "cell": "Number 6 of 6. One cell's values scatter about the glass's.", "atoms_in_the_cell": {"Ge": 13, "Sb": 8, "Se": 81}, "structure": {"method": "A learned potential's quench, last relaxed in r²SCAN+rVV10 by our DFT code.", "cubic_cell_side_angstrom": 14.622, "positions_angstrom": {"Ge": [[13.14, 11.62, 3.75], [10.3, 5.46, 0.37], [0.79, 2.44, 13.12], [2.07, 4.05, 4.17], [2.2, 13.2, 8.42], [3.72, 10.27, 9.75], [13.98, 5.46, 5.72], [5.66, 7.0, 10.03], [5.69, 5.53, 1.61], [9.17, 11.85, 13.18], [12.77, 8.78, 6.13], [3.88, 4.57, 9.86], [2.61, 3.68, 0.67]], "Sb": [[1.1, 2.89, 9.0], [4.86, 12.62, 13.14], [7.47, 2.95, 3.59], [6.75, 9.58, 12.98], [10.88, 0.13, 7.38], [9.78, 9.46, 8.52], [11.57, 13.13, 1.08], [5.31, 8.61, 3.3]], "Se": [[7.27, 13.65, 3.26], [4.0, 8.16, 8.77], [3.49, 5.88, 0.72], [6.67, 2.46, 6.44], [9.64, 2.51, 12.25], [5.62, 5.26, 8.36], [9.16, 13.01, 8.3], [3.1, 3.77, 6.32], [3.47, 2.24, 9.93], [6.67, 3.45, 1.09], [2.43, 12.57, 14.37], [12.39, 5.83, 1.37], [13.11, 13.52, 6.85], [8.68, 7.76, 5.13], [13.49, 13.42, 9.95], [8.16, 3.99, 9.38], [12.3, 1.15, 13.61], [10.98, 10.26, 6.34], [7.35, 11.86, 11.64], [3.13, 11.18, 4.09], [7.26, 1.9, 8.68], [2.93, 14.05, 1.44], [4.47, 13.68, 9.08], [12.45, 11.64, 13.72], [4.68, 5.7, 11.79], [6.23, 1.34, 12.41], [14.47, 0.3, 13.7], [0.68, 9.28, 14.08], [11.16, 10.99, 2.65], [13.58, 7.23, 11.57], [1.76, 5.41, 9.27], [5.97, 0.14, 14.4], [0.05, 12.03, 1.91], [13.44, 8.25, 8.35], [11.12, 12.39, 11.95], [0.83, 14.2, 2.55], [1.57, 13.92, 6.23], [5.78, 6.09, 3.9], [7.01, 7.1, 0.35], [8.37, 11.96, 6.34], [6.62, 13.3, 5.48], [14.36, 3.52, 4.37], [1.71, 10.91, 8.61], [5.79, 11.14, 0.38], [2.02, 6.38, 3.65], [9.87, 3.09, 0.83], [8.84, 0.78, 3.3], [12.82, 13.87, 4.52], [3.92, 9.35, 5.4], [13.15, 4.74, 7.85], [12.28, 5.34, 12.08], [3.62, 13.14, 5.27], [12.1, 8.24, 1.38], [0.9, 7.3, 12.87], [14.44, 10.15, 5.09], [5.4, 11.56, 8.66], [10.28, 3.17, 10.05], [3.65, 10.2, 12.07], [9.83, 4.08, 3.84], [3.18, 2.55, 2.7], [14.23, 3.06, 11.19], [7.95, 7.97, 7.33], [4.43, 1.81, 6.08], [0.32, 3.97, 0.26], [12.05, 2.3, 1.14], [8.89, 6.82, 1.73], [7.7, 9.52, 3.92], [8.33, 0.64, 11.65], [14.38, 8.74, 1.58], [11.93, 0.6, 9.74], [9.13, 13.46, 0.31], [10.15, 6.13, 12.72], [1.02, 14.38, 10.15], [7.66, 7.98, 10.6], [3.17, 2.45, 13.35], [1.43, 6.64, 5.95], [9.23, 9.63, 13.88], [12.33, 6.86, 4.77], [9.62, 4.44, 6.23], [11.49, 3.26, 6.99], [11.32, 7.36, 8.83]]}}, "density": {"method": "The volume that VASP's r²SCAN+rVV10 gave after the learned potential's quench.", "known_error": "It was about 4% under the measured density in 32 chalcogenide glasses and films.", "g_per_cm3": 4.42}, "thermal_conductivity": {"method": "Calculated by the harmonic theory of Allen and Feldman, in r²SCAN+rVV10 without spin, by our plane-wave PAW DFT code. That relaxed the cell's atoms again at its volume, to 0.003 eV/Å, and found its force constants by perturbation theory, at 300 eV and Γ. They were interpolated to 4×4×4 wavevectors. The long-ranged forces of the Born charges are left out in this cell, where the filled and empty levels at that k-point, which may be a defect's, lie within 0.5 eV, and the levels there are smeared by 0.05 eV. A mode's diffusivity sums its couplings to the others by the heat flux, and we gave that sum's delta function a Gaussian's standard deviation of 0.34 meV, which is four spacings of the lower half of the modes. The modes have Bose–Einstein statistics, and the structure is frozen at every temperature. Anharmonicity, the long free paths of sound waves, any electrons' heat and a film's interfaces are left out.", "known_error": "It usually reads low, and it failed its check on changes. For about 35 chalcogenide glasses and films at room temperature, it gave a median of about 0.75 of the measured value, and 0.6 to 1.15 for eight in ten. Most bulk selenides read about 0.7, as did Ge₂Sb₂Te₅, the best-measured film, while one laboratory's films and two Te-rich glasses mostly read high. It followed the changes among bulk Ge–Ga–Se glasses, but among like tellurides it did worse than assuming none. Other temperatures are unchecked, and many such glasses soften or crystallise below 600 K.", "at_300_k_w_per_m_k": 0.136, "along_x_y_and_z_at_300_k_w_per_m_k": [0.154, 0.122, 0.131], "by_temperature_w_per_m_k": {"100 K": 0.126, "150 K": 0.132, "200 K": 0.134, "250 K": 0.135, "300 K": 0.136, "400 K": 0.136, "500 K": 0.136, "600 K": 0.137}}, "run_times": ["r²SCAN+rVV10 relaxation, perturbation theory and Allen–Feldman sums in our DFT code (102 atoms): 1,041 s on 16 vCPUs (AMD EPYC)."]}